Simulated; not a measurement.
{"formula": "CsKZrSe3", "space_group": "C2/c", "property": "relaxed structure and formation energy", "method": {"name": "r²SCAN+rVV10", "program": "dft"}, "notes": ["A learned potential took the relaxation's first steps, and DFT finished it. No distortion of lower symmetry was looked for, except any that an order of spins or orbitals brings, so the crystal may be unstable against one.", "The hull is built from a list of measured and predicted phases of these elements, in the same method. Most of those were relaxed by a learned potential and then loosely by DFT, which in a few left the potential's cell as it was.", "In our tests the cohesive energies of 22 transition metals missed by 0.4 eV per atom on average, and a compound carries its elements' errors in proportion.", "A label such as Se1 counts that element's sites, in the structure's order.", "The formation energy is relative to bcc Cs, bcc K, ω-Zr (lower in r²SCAN+rVV10 than its usual form) and trigonal Se.", "Our list of phases has no other structure of this formula, so none was compared.", "The gap in r²SCAN+rVV10 is typically 20 to 30% too narrow, by our tests."], "structure": {"cell": {"a": 7.657, "b": 15.474, "c": 7.197, "beta": 104.1}, "sites": [["Cs", "4e", 0, 0.254, 0.25], ["K", "4e", 0, 0.5893, 0.25], ["Zr", "4e", 0, 0.9527, 0.25], ["Se", "4e", 0, 0.7911, 0.25], ["Se", "8f", 0.2222, 0.0445, 0.5053]], "relaxed_in": "r²SCAN+rVV10", "before_relaxation": {"source": "a calculated one from the Alexandria database", "space_group": "C2/c", "cell": {"a": 7.934, "b": 15.582, "c": 7.304, "beta": 101.82}, "sites": [["Cs", "4e", 0, 0.2484, 0.25], ["K", "4e", 0, 0.585, 0.25], ["Zr", "4e", 0, 0.9519, 0.25], ["Se", "4e", 0, 0.7904, 0.25], ["Se", "8f", 0.2169, 0.04, 0.5008]]}}, "values": {"formation_energy_eV_per_atom": -1.59, "energy_above_hull_meV_per_atom": 26, "cohesive_energy_eV_per_atom": 4.22, "band_gap_eV": 1.91, "gap_is_direct": false, "least_direct_gap_eV": 2.03, "density_g_per_cm3": 4.02, "volume_Å3_per_atom": 34.46, "magnetic_order": "none", "dimensions_of_bonding": 3, "is_polar": false, "nearest_neighbours_Å": {"Zr–Se": 2.5, "K–Se": 3.12, "Cs–Se": 3.67}, "neighbours": {"Cs": "8 Se at 3.67 to 3.94 Å [distorted CsSe₈ cube]", "K": "5 Se (1 at 3.12, 2 at 3.18 and 2 at 3.21 Å) [distorted KSe₅ trigonal bipyramid]", "Zr": "5 Se (1 at 2.50, 2 at 2.60 and 2 at 2.73 Å) [ZrSe₅ trigonal bipyramid]", "Se1": "1 Zr at 2.50 Å, 1 K at 3.12 Å and 4 Cs (2 at 3.67 and 2 at 3.87 Å)", "Se2": "2 Zr at 2.60 and 2.73 Å (94° apart), 2 K at 3.18 and 3.21 Å and 2 Cs at 3.91 and 3.94 Å"}, "shortest_distances_of_other_pairs_Å": {"Zr–Zr": 3.88}, "lowest_mixture_of_other_formulas": [{"formula": "Cs2ZrSe3", "space_group": "Cmcm", "share_of_atoms": 0.5, "formation_energy_eV_per_atom": -1.641, "structure_is_from": "the Materials Project"}, {"formula": "K2ZrSe3", "space_group": "C2/m", "share_of_atoms": 0.5, "formation_energy_eV_per_atom": -1.59, "structure_is_by_analogy": true}], "energy_above_that_mixture_meV_per_atom": 26}, "notes_on_the_results": {"notes": ["Through its 5 Se, Zr shares edges with 2 Zr. That count leaves out Cs and K.", "No moments survive from a start with parallel spins.", "The band gap is indirect, from Γ to a point near k = (0.24, 1, 0.3). The least direct gap lies at the zone-boundary point k = (0, 1, 0). Here k is in the reciprocal axes of the conventional cell."], "on_the_method": {"known_error": "On compounds with a large volume per atom in our tests, it missed measured formation enthalpies by 0.06 eV per atom and volumes by 1.7% on average. Its competing phases and elements may have used any of our builds. Put on one zero, their energies agreed within 0.13 meV per atom in nine of ten, but about one magnetic run in fifty ended in another state."}}, "run_times": {"relaxation_and_ground_state": ["The learned potential PET-MAD, first guess at the structure, which DFT may not use (12 atoms): 12 s on 4 vCPUs (AMD EPYC).", "r²SCAN+rVV10 single point (12 atoms, 24 k-points, spin-polarised): 33 s on 4 vCPUs (Intel Xeon).", "r²SCAN+rVV10 single point (12 atoms, 96 k-points): 18 s on 16 vCPUs (Intel Xeon).", "r²SCAN+rVV10 relaxation (12 atoms, 24 k-points, 8 steps): 18 s on 16 vCPUs (Intel Xeon).", "r²SCAN+rVV10 single point with band energies, 2 runs (12 atoms, 24 k-points): 8 s (bands at 81 k-points) and 13 s (bands at 40 k-points) on 16 vCPUs.", "r²SCAN+rVV10 single point with band energies (12 atoms, 24 k-points, bands at 15 k-points): 29 s on 4 vCPUs (Intel Xeon).", "Together these used 20 vCPU-minutes."]}}